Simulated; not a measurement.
{"formula": "AgCuOS", "space_group": "P2_1/m", "property": "magnetic ground state among collinear orders", "method": {"name": "r²SCAN", "program": "dft", "known_error": "On metals with no moment on V to Ni or in an f shell in our tests, it told rightly whether a magnet has a net moment or is an antiferromagnet in 4 of 7, gave moments to 7 of 18 that have no magnetic order, and made weak magnets' moments several times too large. Its competing phases and elements may have used one too. Put on one zero, their energies agreed within 0.13 meV per atom in nine of ten, but about one magnetic run in fifty ended in another state."}, "notes": ["The moments are spins alone, and a site's is that within a sphere whose radius is about 0.4 of its atom's shortest bond.", "r²SCAN binds monovalent Cu in oxides too weakly against divalent Cu and the metal, by about 0.1 eV for each Cu atom in our test against measurement. So it makes Cu₂O unstable against CuO and Cu, though the real one is stable.", "r²SCAN can give a metal moments that are too large, or that the real one lacks, and can choose the wrong order."], "caution": "Some of these results are doubtful; see the notes after them.", "values": {"magnetic_order": "antiferromagnetic", "kind_of_order_is_decided_in_this_method": true, "net_moment_μB_per_formula_unit": 0.0, "site_moments_μB": {"Cu": [0.53, -0.53], "O": [0.18, -0.18], "S": [0.05, -0.05]}, "list_of_orders": [{"order": "spins opposed in 1/4 of the Cu–Cu pairs at 2.87 Å, half at 3.67 Å and 1/4 at 8.26 Å", "energy_meV_per_magnetic_atom": -6.0}, {"order": "spins opposed in half of the Cu–Cu pairs at 2.87 Å, all at 3.67 Å and half at 8.26 Å", "energy_meV_per_magnetic_atom": -2.7}, {"order": "spins opposed in none of the Cu–Cu pairs at 2.87 Å, none at 3.67 Å and all at 8.26 Å (0.4 μB on Cu)", "energy_meV_per_magnetic_atom": -2.5}, {"order": "the ground state's order (spins opposed in half of the Cu–Cu pairs at 2.87 Å, half at 3.67 Å and half at 8.26 Å)", "energy_meV_per_magnetic_atom": -0.5}, {"order": "parallel spins (0.3 μB on Cu)", "energy_meV_per_magnetic_atom": 0}]}, "structure": {"cell": {"a": 3.723, "b": 3.606, "c": 9.042, "beta": 90.1}, "sites": [["Ag", "2e", 0.2483, 0.25, 0.3524], ["Cu", "2e", 0.2546, 0.25, 0.932], ["O", "2e", 0.7528, 0.25, 0.9803], ["S", "2e", 0.2519, 0.25, 0.6711]], "relaxed_in": "r²SCAN", "starting_structure": "a calculated one from the Open Quantum Materials Database"}, "ground_state": {"method": "r²SCAN", "program": "dft", "energy_above_hull_meV_per_atom": 280}, "notes_on_the_results": {"notes": ["By their coarse meshes of k-points, the list's energies can be several meV off.", "The crystal's structure is within 0.1 Å of space group Pmmn.", "The crystal's relaxation began in space group P4/nmm with 8 atoms in the primitive cell, and didn't keep that symmetry.", "Spins are parallel out to 2.84 Å, and opposed in all of the Cu–Cu pairs at 2.89 Å and in none at 3.61 Å. The spins form (100) layers 1.9 Å apart, two up and two down. The pairs that O bridges at over 140° are Cu–O–Cu at 3.72 Å (154°), all opposed.", "This is the lowest state found from eight collinear starts. The list's distances and energies, per Cu, are from rougher runs with fewer k-points, on the structure relaxed from parallel spins. With the two compared states relaxed and with the full k-points, this state lies 22 meV per Cu below parallel spins. The order that is lowest in the list ends 11.4 meV per Cu above this one. The list leaves out further states, from +6.9 up.", "This order ends lower than in the list, after a relaxation that strains the crystal by up to 1.6% and shifts atoms by up to 0.18 Å."]}}